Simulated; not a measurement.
{"formula": "Ba3Pt", "space_group": "Cmmm", "property": "Bader charges", "method": {"name": "r²SCAN+rVV10, with Bader's analysis of the density", "program": "our DFT code", "known_error": "In our tests on over 100 crystals, our DFT code's and VASP's mean charges of an element differed by 0.01 e in the median, and by about 0.3 e at most, in perchlorates, where our DFT code's match a calculation with all the electrons."}, "notes": ["Sites are numbered by element in the order of the structure's list, and are given only where an element's atoms differ by 0.05 e or more.", "A Bader charge is not an oxidation state: in a salt it's usually smaller, and in an alloy it also counts how the atoms share the space.", "Our own script averages the atoms' charges, and gives any maximum of the density on a bond between two like atoms of a non-metal or metalloid to those atoms.", "Electrons between the atoms, as in an electride, count as an atom's unless the density has a maximum there.", "The values leave out spin–orbit coupling."], "caution": "The crystal's structure or ground state is in some doubt; see the notes after the results.", "values": {"mean_charges_e": {"Ba": 0.63, "Pt": -1.9}, "charges_of_unlike_sites_e": {"Ba1": 0.5, "Ba2": 0.7}, "mean_basin_volumes_Å3": {"Ba": 51.5, "Pt": 45.7}}, "structure": {"cell": {"a": 6.391, "b": 13.916, "c": 4.503}, "sites": [["Ba", "2a", 0, 0, 0], ["Ba", "4j", 0, 0.3497, 0.5], ["Pt", "2b", 0.5, 0, 0]], "relaxed_in": "r²SCAN+rVV10", "starting_structure": "a calculated one from the Alexandria database"}, "ground_state": {"method": "r²SCAN+rVV10", "program": "our DFT code", "energy_above_hull_meV_per_atom": 52, "magnetic_order": "none"}, "notes_on_the_results": {"notes": ["The remaining notes are on the crystal's structure and ground state.", "The crystal lies 52 meV per atom above another structure of this formula, one from our own calculations in space group R-3."]}, "run_times": {"this_property": ["Our DFT code, r²SCAN+rVV10 single point with Bader charges (4 atoms, 1,152 k-points): 11 s on 16 vCPUs (AMD EPYC)."]}}